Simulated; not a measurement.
{"formula": "Ag6SiF12", "space_group": "R-3", "property": "magnetic ground state among collinear orders", "method": {"name": "r²SCAN", "program": "dft", "known_error": "On oxides and halides that come out as metals without a U in our tests, it told rightly whether a magnet has a net moment or is an antiferromagnet in 25 of 44, and gave moments to 32 of 38 that have no magnetic order. Its competing phases and elements may have used one too. Put on one zero, their energies agreed within 0.13 meV per atom in nine of ten, but about one magnetic run in fifty ended in another state."}, "notes": ["The moments are spins alone, and a site's is that within a sphere whose radius is about 0.4 of its atom's shortest bond.", "A label such as F1 counts that element's sites, in the structure's order.", "Without a U, r²SCAN can turn an insulating oxide or halide with moments into a metal.", "r²SCAN can give a metal moments that are too large, or that the real one lacks, and can choose the wrong order."], "caution": "Some of these results are doubtful; see the notes after them.", "structure": {"cell": {"a": 9.944, "c": 9.574}, "sites": [["Ag", "18f", 0.044, 0.2471, 0.6547], ["Si", "3a", 0, 0, 0], ["F", "18f", 0.0241, 0.2343, 0.3992], ["F", "18f", 0.0597, 0.1605, 0.8986]], "relaxed_in": "r²SCAN", "starting_structure": "a calculated one from the Open Quantum Materials Database"}, "values": {"magnetic_order": "ferromagnetic", "kind_of_order_is_decided_in_this_method": false, "net_moment_μB_per_formula_unit": 2.0, "magnetisation_T": 0.085, "site_moments_μB": {"Ag": 0.22, "F1": 0.09}, "spin_polarisation_at_fermi_level_percent": -100, "whole_band_gap_of_the_insulating_spin_eV": 2.28, "list_of_orders": [{"order": "parallel spins", "energy_meV_per_magnetic_atom": 0}, {"order": "spins opposed in none of the Ag–Ag pairs at 3.67 Å, none at 3.71 Å and all at 3.73 Å", "energy_meV_per_magnetic_atom": 3.9}, {"order": "spins opposed in 2/3 of the Ag–Ag pairs at 3.67 Å, none at 3.71 Å and 1/3 at 3.73 Å", "energy_meV_per_magnetic_atom": 8.0}, {"order": "spins opposed in 2/3 of the Ag–Ag pairs at 3.67 Å, 1/3 at 3.71 Å and 1/3 at 3.73 Å", "energy_meV_per_magnetic_atom": 13.8}, {"order": "spins opposed in all of the Ag–Ag pairs at 3.67 Å, 1/3 at 3.71 Å and 1/3 at 3.73 Å", "energy_meV_per_magnetic_atom": 14.7}]}, "ground_state": {"method": "r²SCAN", "program": "dft", "energy_above_hull_meV_per_atom": 9}, "notes_on_the_results": {"notes": ["By their coarse meshes of k-points, the list's energies can be several meV off.", "The polarisation is averaged over about 0.1 eV, and is negative since it favours the minority spin.", "The magnetic order is undecided, since the lowest states are too close to rank with confidence. One of them has opposed spins and no net moment, and the values are for another.", "This is the lowest state found from 12 collinear starts. The list's distances and energies, per Ag, are from rougher runs with fewer k-points, on the structure relaxed from parallel spins. With the two compared states relaxed and with the full k-points, the best other state lies 3.7 meV per Ag higher. The list leaves out the state without moments, which lies at +26.", "The ground state's Fermi level lies about 0.3 eV below a gap of about 1.7 eV, with 2 holes between them for every 19 atoms. It is a half-metal, with its gap in the majority spin."]}}